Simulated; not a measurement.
{"formula": "HfPtAl", "space_group": "P-62c", "property": "surface energy and work function", "of": {"face": "(1 0 -1 0)", "termination": "Hf, with Hf at 0.13 Å and 2 Pt at 0.49 Å beneath it as cut"}, "method": {"name": "r²SCAN on a slab", "program": "dft", "known_error": "In our r²SCAN tests, work functions were 0.2 eV too low on average and up to 0.7 (37 faces of 16 crystals), and five elements' mean surface energies within 21% of measurement; compounds' are untested."}, "notes": ["The surface stress is rough: in our test on one face of a metal, it went from 0.8 to 1.9 N/m with the mesh and the thickness.", "The slab is bare and stoichiometric. A learned potential (PET-OMat) chose its cut and starting positions, from which r²SCAN relaxed it. A reconstruction may have been missed, and no other thickness was tried.", "The values leave out spin–orbit coupling."], "caution": "The crystal's structure or ground state is in some doubt; see the notes after the results.", "values": {"surface_energy_J_per_m2": 2.25, "work_function_eV": 4.09, "tensile_surface_stress_averaged_over_directions_N_per_m": 1.9, "outer_atoms_move_out_from_slab_middle_A": {"Hf": -0.27}}, "structure": {"cell": {"a": 7.093, "c": 7.175}, "sites": [["Hf", "6h", 0.021, 0.4137, 0.25], ["Pt", "2b", 0, 0, 0.25], ["Pt", "4f", "1/3", "2/3", 0.5292], ["Al", "6g", 0.7413, 0, 0]], "relaxed_in": "r²SCAN", "starting_structure": "a calculated one from the Materials Project", "slab": {"atoms": 36, "thickness_A": 12.3, "surface_cell": {"a": 7.09, "b": 7.18, "gamma": 90.0}}}, "ground_state": {"method": "r²SCAN", "program": "dft", "energy_above_hull_meV_per_atom": 0, "magnetic_order": "none"}, "notes_on_the_results": {"notes": ["The cut breaks 15.7 Hf–Al (3.00 Å), 15.7 Hf–Pt (2.78 to 2.86 Å), 7.9 Hf–Hf (3.53 Å) and 7.9 Pt–Al (2.68 Å) bonds per nm², for the two new faces together.", "The remaining notes are on the crystal's structure and ground state.", "Spin–orbit coupling takes the ground state's density of states at the Fermi level from 0.56 to 0.40 per eV per atom. So large a change may come from a sharp peak, and is then unreliable."]}, "run_times": {"this_property": ["The learned potential PET-OMat, first guess at the structure, which DFT may not use (18 atoms): 9 s on 4 vCPUs (AMD EPYC).", "The learned potential PET-OMat, screening and relaxations of candidate slabs, 3 runs (at most 112 atoms): from 60 s (1 face) to 5.0 min (12 faces) on 16 vCPUs (AMD EPYC), summing to 7.3 min.", "r²SCAN relaxation in a fixed cell, 2 runs (cell with vacuum): 41 s (36 atoms, 36 k-points, 5 steps) and 7.1 min (90 atoms, 12 k-points, 6 steps) on 16 vCPUs.", "r²SCAN relaxation in a fixed cell (36 atoms, 36 k-points, cell with vacuum, 6 steps): 4.1 min on 4 vCPUs (Intel Xeon 6975P-C).", "r²SCAN single point, 4 runs: from 40 s (18 atoms, 704 k-points) to 8.1 min (90 atoms, 30 k-points, cell with vacuum) on 16 vCPUs, summing to 12 min.", "r²SCAN single point, 2 runs: 99 s (18 atoms, 640 k-points) and 5.9 min (36 atoms, 64 k-points, cell with vacuum) on 4 vCPUs (Intel Xeon 6975P-C).", "Together these used 8.0 vCPU-hours.", "These runs were for 3 cuts of its faces together."]}}